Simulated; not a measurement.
{"formula": "BiCrO4F", "space_group": "C2/m", "property": "band gap", "method": {"name": "HSE06, without phonons or spin–orbit coupling, but for the values that name the coupling", "program": "dft", "known_error": "We have no test on chromates, and in our tests on 35 oxides of other early transition metals with wide gaps, HSE06 lay 1.0 eV above the measured edge of absorption on average."}, "notes": ["The chromate ion also absorbs light below this gap, by an excitation within the ion, so the gap is no edge of absorption.", "HSE06's band edges were sought on its k-mesh, at points where the ground state's bands lie at or near their edges, and where its own levels pointed to a narrower gap. So a place that symmetry doesn't fix is usually taken from those bands, and is only rough.", "The change that spin–orbit coupling makes to the gap is from HSE06 made self-consistent with it.", "Coordinates of k are in the reciprocal axes of the conventional cell."], "values": {"band_gap_eV": 3.37, "gap_type": "indirect", "valence_top_at": "near k = (0.37, 0, 0.24)", "conduction_bottom_at": "zone-boundary point k = (1, 0, −0.5)", "least_direct_gap_eV": 3.6, "least_direct_gap_at": "near k = (0.53, 0, 0.2)", "band_gap_with_spin_orbit_eV": 3.27, "least_direct_gap_with_spin_orbit_eV": 3.49}, "structure": {"cell": {"a": 9.503, "b": 7.255, "c": 6.776, "beta": 106.58}, "sites": [["Bi", "4i", 0.2037, 0, 0.1262], ["Cr", "4i", 0.3495, 0, 0.7166], ["O", "4i", 0.2476, 0, 0.4778], ["O", "4i", 0.4801, 0, 0.2741], ["O", "8j", 0.1885, 0.3193, 0.1558], ["F", "4i", 0.0143, 0, 0.8213]], "relaxed_in": "r²SCAN", "starting_structure": "a calculated one from the Alexandria database"}, "ground_state": {"method": "r²SCAN", "program": "dft", "energy_above_hull_meV_per_atom": 0, "band_gap_eV": 2.46, "band_gap_with_spin_orbit_eV": 2.39, "magnetic_order": "none"}, "run_times": {"this_property": ["HSE06 single point with band energies, 2 runs (14 atoms): 17 s (18 k-points, bands at 3 k-points) and 25 s (48 k-points, bands at 6 k-points) on 16 vCPUs (AMD EPYC).", "HSE06+SOC single point with band energies (14 atoms, 18 k-points, bands at 3 k-points): 85 s on 16 vCPUs (AMD EPYC).", "Together these used 34 vCPU-minutes."]}}